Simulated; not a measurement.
{"title": "Next cycle's ligand exchange, on α-cristobalite SiO₂(101) with 4.9 single silanols per nm²: first HfCl₄ binds at O–H and loses Cl as HCl; then H₂O replaces the grafted group's Cl with OH, releasing HCl (three times); and in this step InMe₃ binds at the grafted group's O–H and loses Me as CH₄", "sort": "next cycle's ligand exchange", "process": "Steps of this sort occur in a precursor's half-cycle of atomic layer deposition. These molecules and this surface are one of many combinations that were calculated for comparison, and need not be a working process.", "equation": "Hf–O–H* + InMe₃ → Hf–O–InMe₂* + CH₄", "notation": "A star marks what is bound to the surface. The atoms before a grafted atom count the surface's hydrogens that its ligands have taken, and it may be bonded to more. Me is methyl.", "surface": "α-cristobalite SiO₂(101) with 4.9 single silanols per nm², carrying the product of O–H* + HfCl₄ → O–HfCl₃* + HCl, and then of O–HfCl₃* + H₂O → O–HfCl₂(OH)* + HCl, and then of O–HfCl₂(OH)* + H₂O → O–HfCl(OH)₂* + HCl, and then of O–HfCl(OH)₂* + H₂O → O–Hf(OH)₃* + HCl. Its Hf atom is bonded to one O and one OH of the face's own", "molecules": ["HfCl₄, hafnium tetrachloride", "H₂O, water", "InMe₃, trimethylindium (TMIn)", "CH₄, methane"], "series": [{"series": "on α-cristobalite SiO₂(101) with 4.9 single silanols per nm²: first HfCl₄ binds at O–H and loses Cl as HCl; then H₂O replaces the grafted group's Cl with OH, releasing HCl (three times); and in this step MMe₃ binds at the grafted group's O–H and loses Me as CH₄", "what_changes": "the central atom M", "here": "In"}, {"series": "on α-cristobalite SiO₂(101) with 4.9 single silanols per nm², at a grafted M–OH: InMe₃ binds at O–H and loses Me as CH₄", "what_changes": "the hydroxide or amide that is grafted beneath", "here": "Hf(OH)₃"}], "method": {"slab": "The slab was cut from the bulk crystal, with two sheets of tetrahedra. Its lowest layers are held at the bulk's places, and their cut bonds are capped with H. Its top was annealed with the learned potential PET-MAD-S 1.6, and r²SCAN+rVV10 then chose among several forms. The cell has r²SCAN+rVV10's own lattice constants. For this record DFT relaxed all but the 40 held atoms of the slab's 118 (HfSi₃₂H₁₈O₆₇), in a periodic cell of 12.86 by 12.86 Å at 99° (1.63 nm²) that is 27.5 Å high.", "dft": "Plane-wave PAW DFT in our DFT code, with a cutoff of 540 eV (around which the plane waves fade out), the Γ point alone, Gaussian smearing of 0.01 eV and a dipole correction. Each gas is one molecule in a box, at the same cutoff. Structures were converged on r²SCAN+rVV10's own forces, to 0.03 eV/Å unless a doubt says otherwise, by our optimiser, in which a learned potential only chooses the next point. Each energy is then a single point with a search for lower electronic states, magnetic ones included. The values in HSE06-D3(BJ), rev-vdW-DF2, RPBE and ωB97M-V are such single points on r²SCAN+rVV10's structures, and not those methods' own minima or saddles. RPBE has no dispersion term, so can put a state that dispersion binds, as it does a large adsorbed molecule, far too high.", "search": "Paths were searched with the potential PET-MAD (PET-MAD-S 1.6, learned from r²SCAN without spin), with D3(BJ) added. From 8 choices of reacting atoms it relaxed 224 poses with the bonds half made, tried to climb from 32 of them to saddles, and drove the bonds from 20 other starts, and found 42 paths, repeats included. The choices were of these sorts: at an OH bonded to one Hf, with that group's own hydrogen; at an OH bonded to one Hf, with the proton of a neighbour, an OH bonded to one Hf. A second learned potential made 186 further searches for saddles and relaxed 200 poses of the adsorbed gas. The path that is given began as the second potential's proposal. 8 of the lowest paths were then tried in DFT. The record gives one that runs downhill from the gas if there is one, and otherwise the lowest, preferring those without side reactions. Each saddle has a negative curvature in DFT, and was followed down on both sides. A lower path, or another reaction altogether, may exist. Any barrier between the gas and the path's start wasn't searched for in DFT.", "zero_point_terms": "They are harmonic, from the vibrations of 16 atoms at and around the reacting bonds, with all the others held. Each is for r²SCAN+rVV10's own states, and needn't suit a method whose value is between others.", "warnings": "The optimiser's points go through the program's interface for dynamics, which can warn of a trajectory's energy whenever the search jumps to an unrelated structure. A real change of electronic state at a given structure shows against its single point, and is then listed as a doubt."}, "known_errors": ["This sort of step missed our check against measurements. Against 4 measured apparent activation energies, of silanes with silica's OH and of water with Al–CH₃, with zero-point terms added, r²SCAN+rVV10 was off by 0.27 eV on average (31% of their mean size), and too low in 2. On the same structures the error was 0.26 eV (30%) in HSE06-D3(BJ), 0.28 eV (33%) in rev-vdW-DF2, 0.48 eV (56%) in RPBE. Of 5 differences over 0.3 eV between those cases, r²SCAN+rVV10 had the right sign in 3, and was off by 0.45 eV (55%) on average. One reference was measured in supercritical CO₂, and one is our slope through two measured rates. No barrier of a metal precursor, or on a nitride, was checked. As a rough test of energies, one molecule's ligand exchanges in r²SCAN+rVV10 released this share of a whole cycle's measured heat, which includes the film's condensation: 72% for Al₂O₃.", "In 97 random steps of this kind, searched with one potential, a second search with twice the tries found a path more than 0.1 eV lower, or one with no barrier, in 16, where barriers averaged 0.9 eV. Three slower ones hadn't ended, and neither search can find a mechanism that wasn't among its routes.", "On our structures, mostly of non-metals, VASP's single points repeated 133 of r²SCAN+rVV10's barriers to 0.008 eV on average (1% of their mean size), and 159 reaction energies to 0.012 eV (1%). A finer k-mesh moved such values by under 0.01 eV on average (under 1%), and by 0.17 eV at most.", "Energies are electronic ones, extrapolated to no smearing, with no zero-point, thermal or entropy terms and no spin–orbit coupling. They hold for this slab and coverage, and the slab's size wasn't varied for this case."], "reacting_bonds": {"site_and_mechanism": "at an OH bonded to one Hf, with that group's own hydrogen", "bonds_to_form": ["H118–C124", "In119–O117"], "bonds_to_break": ["O117–H118", "In119–C124"]}, "outcome": "One saddle was found on the path.", "values": [{"quantity": "barrier", "definition": "The energy of the saddle less that of the path's start.", "eV": {"r²SCAN+rVV10": 0.63, "HSE06-D3(BJ)": 0.7, "rev-vdW-DF2": 0.58, "RPBE": 0.62, "ωB97M-V": 0.87}, "agreement": "The slab's 4 methods with dispersion span 0.29 eV, or 46% of r²SCAN+rVV10's value.", "zero_point_term_to_add_eV": {"r²SCAN+rVV10": -0.09}}, {"quantity": "saddle's energy from the gas", "definition": "The energy of the saddle less that of the reactants apart. It's negative where the saddle lies below the gas's level.", "eV": {"r²SCAN+rVV10": -0.32, "HSE06-D3(BJ)": -0.22, "rev-vdW-DF2": -0.15, "RPBE": 0.77, "ωB97M-V": -0.07}, "agreement": "The slab's 4 methods with dispersion agree on the sign, and span 0.25 eV, or 78% of r²SCAN+rVV10's value. RPBE, without dispersion, has the opposite sign to r²SCAN+rVV10.", "zero_point_term_to_add_eV": {"r²SCAN+rVV10": -0.02}}, {"quantity": "reverse barrier", "definition": "The energy of the saddle less that of the path's end.", "eV": {"r²SCAN+rVV10": 1.4, "HSE06-D3(BJ)": 1.38, "rev-vdW-DF2": 1.37, "RPBE": 1.42, "ωB97M-V": 1.49}, "agreement": "The slab's 4 methods with dispersion span 0.12 eV, or 9% of r²SCAN+rVV10's value.", "zero_point_term_to_add_eV": {"r²SCAN+rVV10": -0.14}}, {"quantity": "largest rise", "definition": "Each method's own largest rise from one state to a later one, between the reactants and the products, among the states that it calculated. In r²SCAN+rVV10 it's from the path's start to the saddle.", "eV": {"r²SCAN+rVV10": 0.63, "HSE06-D3(BJ)": 0.7, "rev-vdW-DF2": 0.58, "RPBE": 0.77, "ωB97M-V": 0.87}, "agreement": "The slab's 4 methods with dispersion span 0.29 eV, or 46% of r²SCAN+rVV10's value.", "zero_point_term_to_add_eV": {"r²SCAN+rVV10": -0.09}}, {"quantity": "adsorption energy", "definition": "The energy of the path's start less that of the reactants apart. It's negative where the gas binds, before it reacts. Only places near the reacting sites were searched.", "eV": {"r²SCAN+rVV10": -0.95, "HSE06-D3(BJ)": -0.91, "rev-vdW-DF2": -0.72, "RPBE": 0.15, "ωB97M-V": -0.94}, "agreement": "The slab's 4 methods with dispersion agree on the sign, and span 0.23 eV, or 24% of r²SCAN+rVV10's value. RPBE, without dispersion, has the opposite sign to r²SCAN+rVV10.", "zero_point_term_to_add_eV": {"r²SCAN+rVV10": 0.07}}, {"quantity": "reaction energy", "definition": "The energy of the products apart less that of the reactants apart. It's negative where the step releases energy. The surface after was relaxed from this path's end, and may not be in its lowest form.", "eV": {"r²SCAN+rVV10": -1.57, "HSE06-D3(BJ)": -1.47, "rev-vdW-DF2": -1.42, "RPBE": -0.71, "ωB97M-V": -1.42}, "agreement": "The slab's 4 methods with dispersion agree on the sign, and span 0.15 eV, or 10% of r²SCAN+rVV10's value. RPBE, without dispersion, has the same sign as r²SCAN+rVV10.", "zero_point_term_to_add_eV": {"r²SCAN+rVV10": 0.09}}, {"quantity": "reaction energy to the lowest product found", "definition": "The same equation's energy, to the lowest product found, which DFT relaxed from a like state that this or another case had reached on the same face. This case's series take this value. Its route or site, before it relaxed: at an OH on Hf, with the protons on and beside the graft free to move. In it O104 is bonded to Si81 and Hf110; O105 is bonded to H115 and Si82; O111 is bonded to H113, Hf110 and In119; H113 is bonded to O111; O114 is bonded to H116 and Hf110; H115 is bonded to O105; H116 is bonded to O114; O117 is bonded to H118, Hf110 and In119; H118 is bonded to O117; In119 is bonded to C128, C124, O111 and O117.", "eV": {"HSE06-D3(BJ)": -2.55, "rev-vdW-DF2": -2.46, "RPBE": -1.97, "ωB97M-V": -2.59}}, {"quantity": "reaction energy before anything leaves", "definition": "The energy of the path's end less that of the reactants apart.", "eV": {"r²SCAN+rVV10": -1.72, "HSE06-D3(BJ)": -1.6, "rev-vdW-DF2": -1.52, "RPBE": -0.66, "ωB97M-V": -1.56}, "agreement": "The slab's 4 methods with dispersion agree on the sign, and span 0.20 eV, or 12% of r²SCAN+rVV10's value. RPBE, without dispersion, has the same sign as r²SCAN+rVV10.", "zero_point_term_to_add_eV": {"r²SCAN+rVV10": 0.12}}, {"quantity": "desorption energy of what leaves", "definition": "The energy of the products apart less that of the path's end. It includes the surface's relaxation afterwards, and no barrier to it was searched for.", "eV": {"r²SCAN+rVV10": 0.14, "HSE06-D3(BJ)": 0.12, "rev-vdW-DF2": 0.09, "RPBE": -0.06, "ωB97M-V": 0.14}, "agreement": "The slab's 4 methods with dispersion agree on the sign, and span 0.05 eV, or 36% of r²SCAN+rVV10's value. RPBE, without dispersion, has the opposite sign to r²SCAN+rVV10.", "zero_point_term_to_add_eV": {"r²SCAN+rVV10": -0.03}}], "rate_constants": {"about": "log₁₀ of rates in s⁻¹ over one saddle at one site, by harmonic transition-state theory. Each takes its method's energies, and r²SCAN+rVV10's quantum vibrations of the atoms that the zero-point terms cover, with those under 50 cm⁻¹ raised to that. The spread is that of the methods with dispersion. It isn't the whole error, since tunnelling, other paths, anharmonic motion and the other atoms' entropy are left out. None is given where a barrier is too low for the theory, or from a molecule that the method binds by under 3kT. They haven't been checked against measurements, and aren't rates of growth or etching.", "tables": [{"of": "From the gas over the saddle. It's for a free site and an ideal gas at 1 Torr, and holds while adsorbed molecules mostly desorb again. None is given where they would mostly fill the site.", "rates": [{"celsius": 100, "log10_per_second": {"r²SCAN+rVV10": 3.7, "HSE06-D3(BJ)": 2.4, "rev-vdW-DF2": 1.4, "RPBE": -10.9, "ωB97M-V": 0.3}, "spread_in_decades": 3.4}, {"celsius": 200, "log10_per_second": {"r²SCAN+rVV10": 2.8, "HSE06-D3(BJ)": 1.7, "rev-vdW-DF2": 0.9, "RPBE": -8.8, "ωB97M-V": 0.1}, "spread_in_decades": 2.7}, {"celsius": 300, "log10_per_second": {"r²SCAN+rVV10": 2.2, "HSE06-D3(BJ)": 1.3, "rev-vdW-DF2": 0.7, "RPBE": -7.3, "ωB97M-V": 0.0}, "spread_in_decades": 2.2}, {"celsius": 400, "log10_per_second": {"r²SCAN+rVV10": 1.8, "HSE06-D3(BJ)": 1.0, "rev-vdW-DF2": 0.5, "RPBE": -6.3, "ωB97M-V": -0.1}, "spread_in_decades": 1.9}]}, {"of": "From the path's start over the saddle. The molecule can desorb instead, so this doesn't rank gases by how readily they react.", "rates": [{"celsius": 100, "log10_per_second": {"r²SCAN+rVV10": 5.0, "HSE06-D3(BJ)": 4.2, "rev-vdW-DF2": 5.8, "RPBE": null, "ωB97M-V": 1.8}, "spread_in_decades": 4.0}, {"celsius": 200, "log10_per_second": {"r²SCAN+rVV10": 6.5, "HSE06-D3(BJ)": 5.9, "rev-vdW-DF2": 7.2, "RPBE": null, "ωB97M-V": 4.0}, "spread_in_decades": 3.2}, {"celsius": 300, "log10_per_second": {"r²SCAN+rVV10": 7.5, "HSE06-D3(BJ)": 7.0, "rev-vdW-DF2": 8.1, "RPBE": null, "ωB97M-V": 5.5}, "spread_in_decades": 2.6}, {"celsius": 400, "log10_per_second": {"r²SCAN+rVV10": 8.2, "HSE06-D3(BJ)": 7.8, "rev-vdW-DF2": 8.7, "RPBE": null, "ωB97M-V": 6.5}, "spread_in_decades": 2.2}]}, {"of": "Backwards from the path's end over the saddle. The molecule can desorb instead, so this doesn't rank gases by how readily they react.", "rates": [{"celsius": 100, "log10_per_second": {"r²SCAN+rVV10": -5.6, "HSE06-D3(BJ)": null, "rev-vdW-DF2": null, "RPBE": null, "ωB97M-V": -6.8}}]}]}, "notes": ["In the search for the lowest product the protons around the graft could move. So its bridging O usually keeps an H, with a neighbouring group having lost one instead, and the graft can gain a further bond to the surface. The equation shows neither."], "states": {"about": "All of these are r²SCAN+rVV10's, unless a key names another method. An atom's number is its place in the cell, and a bonded neighbour is any atom within about 1.3 times the sum of the covalent radii, which at a saddle can be a mere contact. Energies count from the surface before the step, with any arriving gas far away. An imaginary wavenumber is from DFT's curvature along a direction that the optimiser's model gave, so its size is a lower limit. Stiff vibrations are the harmonic ones above 1300 cm⁻¹, of the atoms around the reacting bonds alone. A slab's gap and edges are those of the whole thin slab at its k-points, surface states and underside included, so they aren't the material's own. Where a molecule has no bound empty level, its LUMO is a state of its box. The dipole is the whole cell's, and is positive where its positive end is on top.", "in_order": [{"state": "the surface before the step", "is": "a minimum", "lengths_Å": {"O117–H118": 0.95}, "stiff_vibrations_per_cm": [3956], "bonded_neighbours_Å": {"O117": "H118 0.95, Hf110 1.91", "H118": "O117 0.95"}, "bader_charges_e": {"O117": -1.26, "H118": 0.62}, "gap_eV": {"r²SCAN+rVV10": 6.48, "HSE06-D3(BJ)": 7.47}, "band_edges_from_the_vacuum_eV": {"r²SCAN+rVV10": {"highest_filled": -7.73, "lowest_empty": -1.25}, "HSE06-D3(BJ)": {"highest_filled": -8.62, "lowest_empty": -1.15}}, "dipole_e_Å": 0.34}, {"state": "the arriving gas", "is": "a molecule of InC₃H₉", "lengths_Å": {"In119–C124": 2.17}, "bonded_neighbours_Å": {"In119": "C120 2.17, C124 2.17, C128 2.17", "C124": "H125 1.09, H126 1.09, H127 1.09, In119 2.17"}, "bader_charges_e": {"In119": 1.23, "C124": -0.38}, "homo_lumo_gap_eV": {"r²SCAN+rVV10": 4.75, "HSE06-D3(BJ)": 5.39}}, {"state": "the path's start", "is": "a minimum", "energy_eV": -0.95, "lengths_Å": {"H118–C124": 3.19, "In119–O117": 2.42, "O117–H118": 0.96, "In119–C124": 2.18}, "bonded_neighbours_Å": {"O117": "H118 0.96, Hf110 1.99, In119 2.42", "H118": "O117 0.96", "In119": "C120 2.17, C124 2.18, C128 2.19, O117 2.42", "C124": "H125 1.09, H126 1.09, H127 1.09, In119 2.18"}, "bader_charges_e": {"O117": -1.27, "H118": 0.6, "In119": 1.31, "C124": -0.38, "sum over the atoms from the gas": 0.0}, "gap_eV": {"r²SCAN+rVV10": 4.19, "HSE06-D3(BJ)": 4.8}, "dipole_e_Å": 0.22}, {"state": "the saddle", "is": "a saddle", "energy_eV": -0.32, "lengths_Å": {"H118–C124": 1.47, "In119–O117": 2.33, "O117–H118": 1.17, "In119–C124": 2.4}, "angles_deg": {"O117–H118–C124": 171, "In119–C124–H118": 59, "H118–O117–In119": 63, "C124–In119–O117": 68}, "imaginary_wavenumber_per_cm": 1096, "bonded_neighbours_Å": {"O117": "H118 1.17, Hf110 1.90, In119 2.33", "H118": "O117 1.17, In119 2.07", "In119": "H118 2.07, C120 2.13, C128 2.15, C124 2.40, O117 2.33", "C124": "H125 1.09, H127 1.09, H126 1.10, In119 2.40"}, "bader_charges_e": {"O117": -1.28, "H118": 0.5, "In119": 1.36, "C124": -0.45}, "gap_eV": {"r²SCAN+rVV10": 4.73, "HSE06-D3(BJ)": 5.42}, "dipole_e_Å": 0.24}, {"state": "the path's end", "is": "a minimum", "energy_eV": -1.72, "lengths_Å": {"H118–C124": 1.09, "In119–O117": 2.1, "O117–H118": 2.71, "In119–C124": 3.27}, "bonded_neighbours_Å": {"O117": "Hf110 1.87, In119 2.10", "H118": "C124 1.09", "In119": "O117 2.10, C120 2.13, C128 2.14", "C124": "H125 1.09, H127 1.09, H126 1.09, H118 1.09"}, "bader_charges_e": {"O117": -1.25, "H118": 0.01, "In119": 1.41, "C124": -0.01}, "gap_eV": {"r²SCAN+rVV10": 5.05, "HSE06-D3(BJ)": 5.78}, "dipole_e_Å": 0.24}, {"state": "the surface after the step", "is": "a minimum", "lengths_Å": {"In119–O117": 2.1}, "bonded_neighbours_Å": {"O117": "Hf110 1.86, In119 2.10", "In119": "O117 2.10, C120 2.13, C128 2.14"}, "bader_charges_e": {"O117": -1.24, "In119": 1.41}, "gap_eV": {"r²SCAN+rVV10": 5.05, "HSE06-D3(BJ)": 5.79}, "band_edges_from_the_vacuum_eV": {"r²SCAN+rVV10": {"highest_filled": -6.61, "lowest_empty": -1.56}, "HSE06-D3(BJ)": {"highest_filled": -7.18, "lowest_empty": -1.39}}, "dipole_e_Å": 0.12}, {"state": "the leaving gas", "is": "a molecule of CH₄", "lengths_Å": {"H118–C124": 1.09}, "bonded_neighbours_Å": {"H118": "C124 1.09", "C124": "H118 1.09, H127 1.09, H125 1.09, H126 1.09"}, "bader_charges_e": {"H118": -0.01, "C124": 0.02}, "homo_lumo_gap_eV": {"r²SCAN+rVV10": 9.74, "HSE06-D3(BJ)": 10.18}}]}, "structures": {"about": "Positions in Å of the reacting groups and the atoms that hold them, with the vacuum along +z. The slab is periodic in its plane, so two bonded atoms may be printed a cell apart. The minima and saddles are r²SCAN+rVV10's.", "the path's start": "Hf110 2.73 11.40 15.28; O117 1.48 11.20 16.82; H118 1.45 11.77 17.59; In119 -0.77 10.34 16.60; C120 -0.26 8.66 15.32; H121 0.82 8.57 15.21; H122 -0.69 8.79 14.33; H123 -0.63 7.72 15.74; C124 -1.02 10.12 18.76; H125 -0.26 9.47 19.17; H126 -1.99 9.68 18.98; H127 -0.97 11.09 19.26; C128 -1.55 12.18 15.69; H129 -0.80 12.53 14.98; H130 -2.48 11.95 15.16; H131 -1.73 12.94 16.46", "the saddle": "Hf110 2.72 11.35 15.36; O117 1.49 10.93 16.75; H118 0.75 10.73 17.64; In119 -0.70 10.35 16.21; C120 -0.64 8.33 15.54; H121 0.20 8.22 14.84; H122 -1.56 8.07 15.03; H123 -0.48 7.66 16.38; C124 -0.34 10.43 18.58; H125 0.16 9.62 19.12; H126 -1.41 10.18 18.63; H127 -0.24 11.36 19.15; C128 -1.53 12.27 15.70; H129 -0.77 12.76 15.08; H130 -2.46 12.13 15.15; H131 -1.70 12.86 16.60", "the path's end": "Hf110 2.70 11.33 15.39; O117 1.43 10.92 16.69; H118 -0.46 10.39 18.56; In119 -0.42 10.48 15.80; C120 -0.53 8.38 15.51; H121 0.33 8.06 14.93; H122 -1.45 8.11 14.99; H123 -0.50 7.89 16.48; C124 -1.46 10.09 18.87; H125 -1.40 9.17 19.44; H126 -2.11 9.93 18.01; H127 -1.89 10.88 19.48; C128 -1.39 12.38 15.76; H129 -0.71 13.04 15.21; H130 -2.37 12.30 15.27; H131 -1.50 12.75 16.78"}, "run_times": ["search for the lowest product with the learned potential PET-MAD and D3(BJ), 5 runs (117 to 131 atoms): 284 to 749 s each on 16 vCPUs (AMD EPYC, Intel Xeon).", "first guesses at the step's saddles with the learned potential PET-MAD and D3(BJ), 5 runs (117 to 131 atoms): 249 to 757 s each on 16 vCPUs (AMD EPYC, Intel Xeon).", "relaxations with a learned potential, and not DFT, 6 runs (115 to 131 atoms): 19 to 66 s each on one shared H100.", "checks of the proposed structures with the learned potential PET-MAD and D3(BJ), 6 runs (117 to 131 atoms): 30 to 311 s each on 8 vCPUs (AMD EPYC, Intel Xeon).", "r²SCAN+rVV10 relaxation in our DFT code, with the learned potential PET-MAD choosing the steps, 32 runs (112 to 131 atoms): 25 to 332 s each on 16 vCPUs (AMD EPYC, Intel Xeon).", "r²SCAN+rVV10 single point in our DFT code, with a search for lower electronic states, 35 runs (112 to 131 atoms): 40 to 184 s each on 16 vCPUs (AMD EPYC, Intel Xeon).", "r²SCAN+rVV10 relaxation of a molecule in our DFT code, with the learned potential PET-MAD choosing the steps, 5 runs (3 to 13 atoms): 12 to 38 s each on 8 vCPUs (AMD EPYC).", "r²SCAN+rVV10 single point of a molecule in our DFT code, with a search for lower electronic states, 5 runs (3 to 13 atoms): 15 to 36 s each on 8 vCPUs (AMD EPYC).", "search for the step's paths with the learned potential PET-MAD and D3(BJ) (131 atoms): 5,714 s on 16 vCPUs (AMD EPYC).", "searches for saddles and their ends with a learned potential, and not DFT, 3 runs (131 atoms): 39 to 227 s each on one shared H100.", "turning groups about their bonds, with no energies: 4 s on 4 vCPUs (AMD EPYC).", "r²SCAN+rVV10 search for saddles and their ends in our DFT code, with the learned potential PET-MAD choosing the steps (131 atoms): 4,597 s on 16 vCPUs (Intel Xeon).", "relaxations with the learned potential PET-MAD and D3(BJ), 2 runs (126 atoms): 93 to 227 s each on 16 vCPUs (AMD EPYC, Intel Xeon).", "rev-vdW-DF2 single point in our DFT code, with a search for lower electronic states, 2 runs (118 to 126 atoms): 46 to 55 s each on 16 vCPUs (AMD EPYC).", "RPBE single point in our DFT code, with a search for lower electronic states, 2 runs (118 to 126 atoms): 29 to 33 s each on 16 vCPUs (AMD EPYC).", "HSE06-D3(BJ) single point in our DFT code, with a search for lower electronic states (126 atoms): 18 s on one H100.", "ωB97M-V single point in our DFT code, with a search for lower electronic states (126 atoms): 34 s on one H100.", "rev-vdW-DF2 single point of a molecule in our DFT code, with a search for lower electronic states, 2 runs (5 to 13 atoms): 18 to 50 s each on 8 vCPUs (AMD EPYC, Intel Xeon).", "RPBE single point of a molecule in our DFT code, with a search for lower electronic states, 2 runs (5 to 13 atoms): 10 to 12 s each on 8 vCPUs (AMD EPYC).", "HSE06-D3(BJ) single point of a molecule in our DFT code, with a search for lower electronic states, 2 runs (5 to 13 atoms): 17 to 27 s each on 8 vCPUs (AMD EPYC).", "ωB97M-V single point of a molecule in our DFT code, with a search for lower electronic states, 2 runs (5 to 13 atoms): 52 to 71 s each on 8 vCPUs (AMD EPYC).", "HSE06-D3(BJ) single point in our DFT code, with a search for lower electronic states (118 atoms): 17 s on one H200.", "ωB97M-V single point in our DFT code, with a search for lower electronic states (118 atoms): 29 s on one H200.", "rev-vdW-DF2 single points on 4 structures in our DFT code, with a search for lower electronic states (131 atoms): 348 s on 16 vCPUs (AMD EPYC).", "RPBE single points on 4 structures in our DFT code, with a search for lower electronic states (131 atoms): 207 s on 16 vCPUs (Intel Xeon).", "HSE06-D3(BJ) single points on 4 structures in our DFT code, with a search for lower electronic states (131 atoms): 56 s on one H200.", "ωB97M-V single points on 4 structures in our DFT code, with a search for lower electronic states (131 atoms): 175 s on one H200.", "r²SCAN+rVV10 force constants by finite differences in our DFT code, 5 runs (118 to 131 atoms): 271 to 1,445 s each on 16 vCPUs (AMD EPYC).", "r²SCAN+rVV10 force constants by finite differences in our DFT code, 2 runs (5 to 13 atoms): 98 to 747 s each on 8 vCPUs (AMD EPYC, Intel Xeon)."]}